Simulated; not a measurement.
{"formula": "Ca3AlN3", "space_group": "Cmce", "property": "relaxed structure and formation energy", "method": {"name": "r²SCAN", "program": "dft", "known_error": "On compounds other than oxides and halides in our tests, it missed measured formation enthalpies by 0.06 eV per atom and volumes by 1.6% on average. Its competing phases and elements may have used any of our builds. Put on one zero, their energies agreed within 0.13 meV per atom in nine of ten, but about one magnetic run in fifty ended in another state."}, "notes": ["A learned potential took the relaxation's first steps, and DFT finished it. No distortion of lower symmetry was looked for, except any that an order of spins or orbitals brings, so the crystal may be unstable against one.", "The hull is built from a list of measured and predicted phases of these elements, in the same method. Most of those were relaxed by a learned potential and then loosely by DFT, which in a few left the potential's cell as it was.", "A label such as Ca1 counts that element's sites, in the structure's order.", "The formation energy is relative to fcc Ca, fcc Al and N₂ molecules.", "The gap in r²SCAN is typically 20 to 30% too narrow, by our tests."], "structure": {"cell": {"a": 14.91, "b": 5.514, "c": 9.682}, "sites": [["Ca", "8f", 0, 0.1288, 0.1615], ["Ca", "16g", 0.1814, 0.1458, 0.8645], ["Al", "8d", 0.4133, 0, 0], ["N", "8f", 0, 0.2034, 0.4074], ["N", "16g", 0.1567, 0.205, 0.6166]], "relaxed_in": "r²SCAN", "before_relaxation": {"source": "a calculated one from the Alexandria database", "space_group": "Cmce", "cell": {"a": 15.035, "b": 5.568, "c": 9.734}, "sites": [["Ca", "8f", 0, 0.129, 0.1612], ["Ca", "16g", 0.1816, 0.145, 0.8644], ["Al", "8d", 0.4132, 0, 0], ["N", "8f", 0, 0.2031, 0.4069], ["N", "16g", 0.1568, 0.2067, 0.6162]]}}, "values": {"formation_energy_eV_per_atom": -1.155, "energy_above_hull_meV_per_atom": 54, "cohesive_energy_eV_per_atom": 4.61, "band_gap_eV": 2.49, "gap_is_direct": false, "least_direct_gap_eV": 2.54, "density_g_per_cm3": 3.16, "volume_Å3_per_atom": 14.21, "magnetic_order": "none", "dimensions_of_bonding": 3, "is_polar": false, "nearest_neighbours_Å": {"Al–N": 1.91, "Ca–N": 2.42}, "neighbours": {"Ca1": "5 N at 2.42 to 2.63 Å [distorted CaN₅ square pyramid; 1 more N at 3.24 Å]", "Ca2": "6 N at 2.44 to 3.11 Å, 1 Al at 2.74 Å and 3 Ca (1 at 3.02, 1 at 3.08 and 1 at 3.11 Å) [CaN₆ octahedron, uneven bonds, angles 66 to 106°]", "Al": "4 N (2 at 1.91 and 2 at 1.93 Å) and 1 Al at 2.59 Å [AlN₄ tetrahedron, angles 96 to 116°]", "N1": "2 Al at 1.93 Å (84° apart) and 5 Ca at 2.42 to 2.86 Å", "N2": "1 Al at 1.91 Å and 6 Ca (5 at 2.44 to 2.60 and 1 at 3.11 Å)"}, "lowest_mixture_of_other_formulas": [{"formula": "Ca3Al2N4", "space_group": "P2_12_12_1", "share_of_atoms": 0.643, "formation_energy_eV_per_atom": -1.339, "structure_is_from": "the Materials Project"}, {"formula": "Ca3N2", "space_group": "Ia-3", "share_of_atoms": 0.357, "formation_energy_eV_per_atom": -0.953, "structure_is_from": "the Materials Project"}], "energy_above_that_mixture_meV_per_atom": 46}, "measured": ["Measured on Ca6Al2N6 (monoclinic, P21/c): density 2.993 g/cm³ (single crystal, calculated from X-ray cell)."], "notes_on_the_results": {"notes": ["Through its 5 N, Ca1 shares edges with 7 Ca and 2 Al, and corners with 8 Ca (Ca–N–Ca 84 to 169°) and 4 Al. Through its 6 N, Ca2 shares a face with 1 Al, edges with 11 Ca, and corners with 7 Ca (Ca–N–Ca 117 to 163°) and 4 Al. Through its 4 N, Al shares faces with 2 Ca, edges with 2 Ca and 1 Al, and corners with 12 Ca.", "The crystal lies 54 meV per atom above another structure of this formula, one from the Materials Project in space group P2_1/c. That structure has a formation energy of −1.209 eV per atom and 14.5 Å³ per atom, and is listed with 28 atoms in its primitive cell. On its own mesh of k-points, that structure's gap is 3.1 eV in r²SCAN. The Materials Project or the COD lists a sample in that space group.", "No moments survive from a start with parallel spins.", "The band gap is indirect, from the zone-boundary point k = (1, 0, 0) to Γ. The least direct gap lies at a point near k = (0.33, 0, 0). Here k is in the reciprocal axes of the conventional cell."]}, "run_times": {"relaxation_and_ground_state": ["The learned potential PET-MAD, first guess at the structure, which DFT may not use (28 atoms): 12 s on 4 vCPUs (AMD EPYC).", "r²SCAN single point (28 atoms, 24 k-points, spin-polarised): 27 s on 4 vCPUs (AMD EPYC).", "r²SCAN single point (28 atoms, 120 k-points): 11 s on 16 vCPUs (AMD EPYC).", "r²SCAN relaxation (28 atoms, 24 k-points, 5 steps): 11 s on 16 vCPUs (AMD EPYC).", "r²SCAN single point with band energies, 2 runs (28 atoms, 24 k-points): 11 s (bands at 15 k-points) and 12 s (bands at 49 k-points) on 16 vCPUs (AMD EPYC).", "Together these used 15 vCPU-minutes."]}}